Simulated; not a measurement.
{"formula": "La2Pd3Sb", "space_group": "P6_3/mmc", "property": "relaxed structure and formation energy", "method": {"name": "r²SCAN", "program": "dft", "known_error": "On alloys and other crystals with few anions or none in our tests, it missed measured formation enthalpies by 0.05 eV per atom and volumes by 1.5% on average. Its competing phases and elements may have used any of our builds. Put on one zero, their energies agreed within 0.13 meV per atom in nine of ten, but about one magnetic run in fifty ended in another state."}, "notes": ["A learned potential took the relaxation's first steps, and DFT finished it. No distortion of lower symmetry was looked for, except any that an order of spins or orbitals brings, so the crystal may be unstable against one.", "The values with spin–orbit coupling rest on a further run, with no atom moved. All the others leave it out.", "The hull is built from a list of measured and predicted phases of these elements, in the same method. Most of those were relaxed by a learned potential and then loosely by DFT, which in a few left the potential's cell as it was.", "In our tests the cohesive energies of 22 transition metals missed by 0.4 eV per atom on average, and a compound carries its elements' errors in proportion.", "The states at the Fermi level are averaged over about 0.1 eV.", "A label such as Pd1 counts that element's sites, in the structure's order.", "The formation energy is relative to double hcp La, fcc Pd (ferromagnetic in r²SCAN, unlike the real metal; the moments lower that metal by about 10 meV per Pd atom) and rhombohedral Sb.", "Our list of phases has no other structure of this formula, so none was compared."], "values": {"formation_energy_eV_per_atom": -0.997, "energy_above_hull_meV_per_atom": 67, "cohesive_energy_eV_per_atom": 4.78, "band_gap_eV": 0.0, "states_at_fermi_level_per_eV_per_atom": 0.25, "unenhanced_sommerfeld_coefficient_mJ_per_K2_per_mol_of_atoms": 0.6, "density_g_per_cm3": 8.23, "volume_Å3_per_atom": 24.17, "magnetic_order": "none", "formation_energy_with_spin_orbit_eV_per_atom": -0.995, "band_gap_with_spin_orbit_eV": 0.0, "states_at_fermi_level_with_spin_orbit_per_eV_per_atom": 0.26, "dimensions_of_bonding": 3, "is_polar": false, "nearest_neighbours_Å": {"Pd–Pd": 2.64, "Pd–Sb": 2.64, "La–Pd": 3.25}, "neighbours": {"La": "9 Pd (3 at 3.25, 3 at 3.26 and 3 at 3.37 Å), 3 Sb at 3.37 Å and 1 La at 3.79 Å", "Pd1": "3 Sb at 2.64 Å and 6 La at 3.37 Å", "Pd2": "3 Pd at 2.64 Å and 6 La (3 at 3.25 and 3 at 3.26 Å)", "Sb": "3 Pd at 2.64 Å and 6 La at 3.37 Å"}, "lowest_mixture_of_other_formulas": [{"formula": "LaPdSb", "space_group": "P6_3/mmc", "share_of_atoms": 0.485, "formation_energy_eV_per_atom": -1.268, "structure_is_from": "the Materials Project"}, {"formula": "La3Pd5", "space_group": "Fdd2", "share_of_atoms": 0.353, "formation_energy_eV_per_atom": -0.879, "structure_is_by_analogy": true}, {"formula": "La8Pd24Sb", "space_group": "Pm-3m", "share_of_atoms": 0.162, "formation_energy_eV_per_atom": -0.854, "structure_is_by_analogy": true}], "energy_above_that_mixture_meV_per_atom": 67}, "structure": {"cell": {"a": 4.578, "c": 15.978}, "sites": [["La", "4e", 0, 0, 0.1187], ["Pd", "2c", "1/3", "2/3", 0.25], ["Pd", "4f", "1/3", "2/3", 0.5002], ["Sb", "2d", "1/3", "2/3", 0.75]], "relaxed_in": "r²SCAN", "before_relaxation": {"source": "a calculated one from the Alexandria database", "space_group": "P6_3/mmc", "cell": {"a": 4.609, "c": 15.889}, "sites": [["La", "4e", 0, 0, 0.1186], ["Pd", "2c", "1/3", "2/3", 0.25], ["Pd", "4f", "1/3", "2/3", 0.5003], ["Sb", "2d", "1/3", "2/3", 0.75]]}}, "notes_on_the_results": {"notes": ["No lower state came from starting with parallel spins.", "Its electrons could fill whole bands, but these overlap the next by at least 1.18 eV."]}, "run_times": {"relaxation_and_ground_state": ["The learned potential PET-MAD, first guess at the structure, which DFT may not use (12 atoms): 12 s on 4 vCPUs (Intel Xeon).", "r²SCAN single point, 5 runs (12 atoms): from 8 s (192 k-points, light settings) to 19 s (484 k-points) on 4 vCPUs (AMD EPYC), summing to 67 s.", "r²SCAN relaxation (12 atoms, 192 k-points, 6 steps): 16 s on 16 vCPUs (AMD EPYC).", "r²SCAN single point with band energies (12 atoms, 243 k-points, bands at 90 k-points): 13 s on 16 vCPUs (AMD EPYC).", "r²SCAN single point with density of states (12 atoms, 98 k-points, 784-point k-mesh for the density of states): 9 s on 16 vCPUs (AMD EPYC).", "r²SCAN+SOC single point with density of states (12 atoms, 98 k-points, 784-point k-mesh for the density of states): 22 s on 16 vCPUs (AMD EPYC).", "Together these used 21 vCPU-minutes."]}}